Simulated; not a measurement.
{"formula": "Ga2SnF8", "space_group": "P-3m1", "property": "Mössbauer parameters", "of": {"nucleus": "119Sn"}, "method": {"name": "r²SCAN", "program": "dft", "known_error": "In our tests its isomer shifts missed 27 measured ones by 0.12 mm/s on average, and its splittings were typically a quarter off, and too large for tin(II)."}, "notes": ["The parameters are for atoms at rest. Velocities are for the γ ray of 23.87 keV. The splitting has the sign of eQVzz, for the excited level's tabulated quadrupole moment Q of −132 mb (Stone, IAEA, INDC(NDS)-0833, 2021).", "The isomer shift is against CaSnO₃ or SnO₂, from the density at the nucleus by a straight line that is fitted to the measured shifts of 27 sites. How well it ranks similar crystals hasn't been tested.", "Spin–orbit coupling is left out, which can move the gradients at and beside Sn. In our tests it moved some heavy elements' by next to nothing, and Bi's in Bi₂Se₃ by over half.", "The remaining notes are on the crystal's structure and ground state.", "The gap of a halide in r²SCAN is typically 25 to 35% too narrow, by our tests."], "values": {"sites": {"Sn": {"isomer_shift_mm_per_s": 4.53, "quadrupole_splitting_mm_per_s": -0.65, "Vzz_1e21_V_per_m2": 7.86, "asymmetry": 0, "Vzz_axis": "along c"}}}, "structure": {"cell": {"a": 6.868, "c": 3.85}, "sites": [["Ga", "2d", "1/3", "2/3", 0.2596], ["Sn", "1a", 0, 0, 0], ["F", "2d", "1/3", "2/3", 0.7593], ["F", "6i", 0.1821, 0.8179, 0.2604]], "relaxed_in": "r²SCAN", "starting_structure": "a calculated one from the Alexandria database"}, "ground_state": {"method": "r²SCAN", "program": "dft", "energy_above_hull_meV_per_atom": 131, "magnetic_order": "none"}, "notes_on_the_results": {"notes": ["By Löwdin's projections, Sn's valence shell holds 1.86 s and 0.82 p electrons, of which the p orbital along the axis of Vzz holds 0.24 electrons, and the two across it 0.29 each on average. These counts move charge from anions to cations, so they compare only between sites with like neighbours, and to about 0.03 electron. In our tests an imbalance of under 0.2 electron followed the gradient poorly. In a few test crystals an s electron was worth about +3.6 mm/s of shift, and a p electron −0.4."]}, "run_times": {"this_property": ["r²SCAN single point with electric field gradients (11 atoms, 288 k-points): 10 s on 4 vCPUs (AMD EPYC).", "r²SCAN single point (11 atoms, 288 k-points): 13 s on 4 vCPUs (AMD EPYC).", "Together these used 92 vCPU-seconds."]}}